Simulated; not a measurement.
{"formula": "TiBr2", "space_group": "P-3m1", "property": "relaxed structure and ground state", "method": {"name": "r²SCAN", "program": "VASP 6.6.1", "in_general": "The crystal is relaxed with density functional theory in VASP, a plane-wave PAW code, using r²SCAN, a meta-GGA functional, with spin. DFT starts from a learned potential's guess (PET-MAD or PET-OMat) where that lies near the starting structure, and from the starting structure too where the guess goes far. A few collinear magnetic orders are tried wherever a moment survives, and the relaxation keeps the starting symmetry unless such an order lowers it. All this is at 0 K, for perfectly ordered crystals, without zero-point energy, spin–orbit coupling, a Hubbard U or long-range dispersion forces. VASP gives the energies, forces and stresses, and our own optimiser moves the atoms and the cell, with the stress corrected for the finite cutoff."}, "caution": "Some of these results are doubtful; see the notes after them.", "values": {"volume_Å3_per_atom": 27.69, "density_g_per_cm3": 4.15, "formation_energy_eV_per_atom": -1.384, "cohesive_energy_eV_per_atom": 3.82, "band_gap_eV": 0.86, "least_direct_gap_eV": 1.01, "magnetic_order": "antiferromagnetic", "net_spin_moment_μB_per_formula_unit": 0.0, "largest_atomic_spin_moment_μB": 1.53}, "structure": {"cell": {"a": 3.832, "c": 6.531}, "sites": [["Ti", "1a", 0, 0, 0], ["Br", "2d", "1/3", "2/3", 0.2343]], "relaxed_in": "r²SCAN", "starting_structure": "a calculated one from the Materials Project", "before_relaxation": {"space_group": "P-3m1", "cell": {"a": 3.881, "c": 6.424}, "sites": [["Ti", "1a", 0, 0, 0], ["Br", "2d", "1/3", "2/3", 0.2349]]}}, "measured": ["Measured at an unlisted temperature: a = 3.629 Å and c = 6.492 Å (Ehrlich et al., Zeitschrift für anorganische und allgemeine Chemie 312, 80, 1961; COD 1535971). The relaxed volume is 12.2% larger. Only the cell is compared, since that entry's coordinates are uncertain."], "notes_on_the_results": {"notes": ["Relaxed TiBr₂: space group P-3m1, 3 atoms in the primitive cell, 27.69 Å³ per atom, 4.15 g/cm³", "Neighbours: Ti has 6 Br at 2.69 Å [TiBr₆ octahedron]. Br has 3 Ti at 2.69 Å. The shortest Ti–Ti distance is 3.83 Å.", "The strongest bonds, judged by their lengths, form layers, and the shortest contact between those is Br–Br at 4.12 Å.", "DFT ends in this structure both from the starting structure and from a learned potential's guess.", "Formation energy: −1.384 eV per atom, from ω-Ti (space group P6/mmm, lower in r²SCAN than its usual form) and solid Br₂ (space group Cmce).", "Cohesive energy: 3.82 eV per atom, from free atoms. The elements' own are Ti 4.67, Br 1.32. These all leave out spin–orbit coupling, which usually lowers a free atom's energy more than a bound one's, and so would probably lower the crystal's cohesive energy by up to about 0.11 eV per atom.", "Magnetism: undecided, since the states that were compared may fill their orbitals differently. The results here are for the one that ends lowest, which is antiferromagnetic, with no net moment. Spins are opposed in 2/3 of the Ti–Ti pairs at 3.83 Å. The spins form alternating (100) layers, 3.3 Å apart. The moments within atomic spheres, whose radii are about 0.4 of each atom's shortest bond and so grow with it, are Ti ±1.53 μB.", "This is the lowest state found from seven collinear starts. On the structure relaxed from parallel spins, rougher runs with fewer k-points give the states these energies in meV per Ti, by the share of Ti–Ti pairs that are opposed: this order (2/3 at 3.88 Å, none at 6.47 Å and 2/3 at 6.73 Å), −32; 2/3 at 3.88 Å, all at 6.47 Å and 2/3 at 6.73 Å, −32; 2/3 at 3.88 Å, all at 6.47 Å and 1/3 at 6.73 Å, −29; 2/3 at 3.88 Å, none at 6.47 Å and 1/3 at 6.73 Å, −28; parallel, 0. With each relaxed and with the full k-points, this state lies 37 meV per Ti below parallel spins. The list leaves out further states, from +0.2 up.", "This order drops a symmetry axis through the Ti ions, whose partly filled d level can then take a filling of its orbitals that parallel spins may have missed. So its difference from parallel spins may not be a coupling of the spins and isn't counted as one, and the order is in doubt.", "This order strains the crystal by up to 0.3%, which is averaged out in the structure above.", "Band gap (r²SCAN): 0.86 eV, indirect. The least direct gap is 1.01 eV. That is in the zone of the magnetic cell, which is twice as large as the crystal's primitive cell and folds its bands."], "on_the_method": {"caveats": ["This order drops a symmetry axis through the Ti ions, whose partly filled d level can then take a filling of its orbitals that parallel spins may have missed. So its difference from parallel spins may not be a coupling of the spins and isn't counted as one, and the order is in doubt."]}}, "run_times": {"this_calculation": ["VASP, r²SCAN single point, 13 runs: from 23 s (3 atoms, 144 k-points, light settings) to 11 min (12 atoms, 48 k-points, spin-polarised, light settings) on 4 vCPUs, summing to 34 min.", "The learned potential PET-OMat, finite-difference Hessian to precondition DFT's relaxation, 6 runs: from 9 s to 12 s (both of those: 3 atoms) on 4 vCPUs, summing to 61 s.", "VASP, r²SCAN relaxation, 4 runs (spin-polarised): from 77 s (3 atoms, 288 k-points, 3 steps) to 8.1 min (3 atoms, 375 k-points, 6 steps) on 16 vCPUs, summing to 20 min.", "VASP, r²SCAN relaxation, 2 runs (3 atoms, spin-polarised, 3 steps): 89 s (75 k-points) and 2.9 min (144 k-points) on 4 vCPUs.", "VASP, r²SCAN single point with band energies (6 atoms, 128 k-points, bands at 244 k-points, spin-polarised): 6.3 min on 16 vCPUs (AMD EPYC).", "Together these used 9.8 vCPU-hours."]}}